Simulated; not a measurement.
{"property": "hyperfine couplings of a paramagnetic defect, as ESR and ENDOR would see them", "host": "4H-SiC", "formula": "SiC", "defect": "an interstitial C next to an interstitial H", "symbol": "C_i–H_i", "charge": 0, "spin_S": "1/2", "method": "Every coupling is calculated by DFT, and not measured, in the plane-wave PAW program VASP 6.6.1 (a patched build), with the tensors as in Szász, Hornos, Marsman and Gali (Phys. Rev. B 88, 075202). Each is under its method's name: the screened hybrid HSE06; DD-PBE0, an unscreened hybrid with a share of 1/ε∞ = 0.151 of exact exchange (with ε∞ from r²SCAN in our DFT code); the meta-GGA r²SCAN; or the GGA PBEsol. With less exact exchange a trapped carrier tends to spread further. The cell has 160 sites, on r²SCAN's lattice from our DFT code, with the Γ point alone, a cutoff of 400 eV and the PAW files C, H and Si_GW. The starting structure and the spin came from an earlier search over sites, shapes and spins, in r²SCAN and HSE06 in our DFT code. HSE06 relaxed it at that spin, aiming at forces under 0.05 eV/Å. Each method was then made self-consistent at that one structure and spin, from HSE06's orbitals. To show the one k-point's error, which is probably smaller in the hybrids, PBEsol was also run on a 2×2×2 Monkhorst–Pack mesh. The contact term includes VASP's perturbative term for the core's polarisation at C, which VASP finds with a GGA's potential in every method. It leaves out the frozen core's polarisation at Si. The calculation is scalar-relativistic, with no spin–orbit coupling, and so has no g shift and no orbital term. It has no vibrations either. Nuclear spins, moments and abundances are from EasySpin's table, after Stone (IAEA INDC(NDS)-0658 and 0650).", "lab_check": "For nuclei other than transition-metal guests' own, the method passed its check against 73 measured couplings of 45 centres: HSE06's median error in a coupling's size was 7%, with 65 within 30%. DD-PBE0's was 7%, r²SCAN's 10% and PBEsol's 19%. HSE06's median error in 16 measured quadrupole couplings' sizes was 8%, and 58 of 71 centres had the point group of their source's model. Signs weren't checked, and many of the measured values were read from abstracts or from others' tables. Another 8 measured centres have no finished calculation.", "known_error": "In tests in HSE06 on a few centres, the largest coupling of the atom with the most spin changed by up to 7% in a cell twice as large (5 centres, in SiC, AlN, Si₃N₄ and HfO₂), by up to 3% with a higher cutoff and finer grids (9 centres), and by under 1% when relaxed further (10). In the first two of those tests, weaker couplings changed by up to 11% and 6%. All of those were at the Γ point. For five more centres in smaller cells of InGaZnO₄, In₂O₃ and ZnO, three of them at a mean-value point, the higher cutoff and finer grids changed none by over 4%. In narrower gaps the spin reaches further, and the errors are larger: for Se⁺ in Si, in PBEsol, 512 sites on a mesh changed the nearest Si's coupling by about 20%, and a weaker one by over a factor of two. Each PAW file was tested on a few small radicals or free ions, against all-electron X2C in PySCF in the same functional, with the coupling's operator by our own code. Each isotope below has VASP's error in a for the worst test with s-like spin, and for the worst with pure p or d spin, whose a comes from polarisation alone, where there was such a test. Those errors are percentages of the all-electron HSE06 value, and a positive one lies on the side away from zero. With p or d spin, much of r²SCAN's and PBEsol's difference from HSE06 in a is this error in the core's treatment, so b and the atoms' spins compare the functionals more fairly. The field gradients weren't tested in that way. Quadrupole couplings of B, Zn, Ga, Ge and In may be somewhat off. Searching 61 defects again, with three times the random moves, found a lower state at 7 of their 183 stable charges (4%).", "definitions": "Couplings are for H = S·A·I, with the state's whole spin S, and include the sign of the isotope's magnetic moment. The isotropic part a is the contact term. The axial part b is half of the dipolar principal value of largest size, so an axial tensor has a + 2b along its axis and a − b across it. At g = 2, 28.0 MHz splits a line by 1 mT. Vzz is the electric field gradient's principal value of largest size, and η is |Vxx − Vyy|/|Vzz|. In the methods other than HSE06, b and Vzz are from the principal values whose axes lie nearest to HSE06's. An atom's spin is the net spin, in electrons, of all the space that is nearer to it than to any other atom, so a vacancy's is shared among its neighbours. The parts by angular momentum are those within its PAW sphere, which misses much of a diffuse orbital and can take in some of a neighbour's. Places are in Å from the defect's middle. They and the axes are in the Cartesian frame of the primitive cell below. A small v is a vacancy.", "structure_in_HSE06": {"in_words": "One H lies between the sites, with 1 C at 1.09 Å. One C lies 0.78 Å from a 4-fold site of C, with 1 H at 1.09 Å, 1 C at 1.40 Å and 2 Si at 1.81 Å. Those two atoms are 1.09 Å apart. Of the host's other atoms, these have drawn apart: C–Si from 1.88 to 2.59 Å and C–Si from 1.88 to 2.59 Å.", "atoms_as_element_x_y_z_spin": ["C 0.18 0.10 0.45 0.06", "H 0.78 0.45 -0.39 0.01", "C -0.96 -0.55 -0.05 0.59", "Si -0.38 1.71 1.07 0.03", "Si 1.29 -1.18 1.07 0.03", "Si -0.63 -0.36 -1.79 0.03", "C 1.13 2.52 0.34 0.02", "C 2.75 -0.27 0.34 0.02", "Si 2.59 -0.29 -1.56 0.00", "Si 1.04 2.39 -1.56 0.00", "C 1.03 -1.17 -2.22 0.02", "C -0.50 1.48 -2.22 0.02", "Si 2.63 1.52 0.96 0.00"]}, "spin_on_all_atoms_by_element": {"HSE06": {"C": 0.82, "H": 0.01, "Si": 0.17}, "DD-PBE0": {"C": 0.81, "H": 0.01, "Si": 0.18}, "r²SCAN": {"C": 0.82, "H": 0.0, "Si": 0.17}, "PBEsol": {"C": 0.78, "H": 0.01, "Si": 0.21}, "PBEsol on the mesh": {"C": 0.78, "H": 0.01, "Si": 0.22}}, "isotopes": {"¹³C": {"I": "1/2", "γ/2π_MHz/T": 10.708, "natural_abundance_percent": 1.07, "tests_on_radicals": {"with s-like spin": {"all_electron_a_in_HSE06_MHz": 288, "VASP's_error_percent": {"HSE06": 1, "r²SCAN": 9, "PBEsol": 5}}, "with pure p spin": {"all_electron_a_in_HSE06_MHz": 83.2, "VASP's_error_percent": {"HSE06": 5, "r²SCAN": 40, "PBEsol": 19}}, "VASP's_error_in_b_in_HSE06_percent": 3}}, "¹H": {"I": "1/2", "γ/2π_MHz/T": 42.577, "natural_abundance_percent": 99.9885, "tests_on_radicals": {"with s-like spin": {"all_electron_a_in_HSE06_MHz": 1440, "VASP's_error_percent": {"HSE06": 0, "r²SCAN": 1, "PBEsol": 0}}}}, "²⁹Si": {"I": "1/2", "γ/2π_MHz/T": -8.465, "natural_abundance_percent": 4.6832, "tests_on_radicals": {"with s-like spin": {"all_electron_a_in_HSE06_MHz": -416, "VASP's_error_percent": {"HSE06": 1, "r²SCAN": -5, "PBEsol": 2}}, "with pure p spin": {"all_electron_a_in_HSE06_MHz": -145, "VASP's_error_percent": {"HSE06": 3, "r²SCAN": -15, "PBEsol": 8}}, "VASP's_error_in_b_in_HSE06_percent": -1}}}, "about_the_shells": "No symmetry was imposed on the runs. The approximate point group has those of the crystal's operations that keep the nearby atoms within 0.07 Å (0.2 Å in a flexible network, if its bonds match), and the main spins and their couplings within 15%, in HSE06 or on a mesh if one was run. Spins and tensors are averaged over it, since the supercell and its k-point often have less symmetry than the defect. Where they split like nuclei by more than that, the group found is too low. A shell is the nuclei of one element that lie about as far from the defect's middle and whose principal values match within about 5% of the largest, by symmetry or by chance. Its values are their mean, and its place, neighbours and axis are those of one of them. Only the defect's own atoms, those with the most spin and the most strongly coupled are given, and none that lies nearly as close to the defect's image in the next cell. The values are for one frozen structure, whose spin can be gathered on fewer atoms than ESR finds. A real centre that hops or tunnels between like distortions shows their average, and one on another of the host's sites may differ.", "approximate_point_group": "Cs", "shells": [{"nucleus": "¹³C", "count": 1, "role": "the defect's own and the one with the most spin in HSE06", "place_Å": "-0.96 -0.55 -0.05", "neighbours": "1 C at 1.40 Å and 2 Si at 1.77 to 1.78 Å", "spin_on_each_atom": {"HSE06": 0.59, "DD-PBE0": 0.57, "r²SCAN": 0.59, "PBEsol": 0.511, "PBEsol on the mesh": 0.509}, "spin_in_its_sphere_in_HSE06": {"s": 0.016, "p": 0.301}, "isotropic_a_MHz": {"HSE06": 45.7, "DD-PBE0": 39.4, "r²SCAN": 87.7, "PBEsol": 30.2, "PBEsol on the mesh": 30.5}, "core's_part_of_a_in_HSE06_MHz": -63.6, "axial_b_MHz": {"HSE06": 55.3, "DD-PBE0": 53.8, "r²SCAN": 57.7, "PBEsol": 47.6, "PBEsol on the mesh": 47.3}, "principal_values_in_HSE06_MHz": [156, -10.1, -9.2], "axis_of_b_in_HSE06": "-0.50 0.87 0.00"}, {"nucleus": "¹³C", "count": 1, "role": "the defect's own", "place_Å": "0.18 0.10 0.45", "from_the_nearest_atom_with_the_most_spin_Å": 1.4, "neighbours": "1 H at 1.09 Å, 1 C at 1.40 Å and 2 Si at 1.81 Å", "spin_on_each_atom": {"HSE06": 0.064, "DD-PBE0": 0.065, "r²SCAN": 0.061, "PBEsol": 0.07, "PBEsol on the mesh": 0.07}, "spin_in_its_sphere_in_HSE06": {"p": 0.035}, "isotropic_a_MHz": {"HSE06": -10.5, "DD-PBE0": -9.83, "r²SCAN": -2.31, "PBEsol": -8.09, "PBEsol on the mesh": -8.0}, "core's_part_of_a_in_HSE06_MHz": -8.2, "axial_b_MHz": {"HSE06": 8.71, "DD-PBE0": 8.77, "r²SCAN": 8.5, "PBEsol": 8.8, "PBEsol on the mesh": 8.88}, "principal_values_in_HSE06_MHz": [-21.1, -17.3, 6.95], "axis_of_b_in_HSE06": "-0.50 0.87 0.00"}, {"nucleus": "¹H", "count": 1, "role": "the defect's own", "place_Å": "0.78 0.45 -0.39", "from_the_nearest_atom_with_the_most_spin_Å": 2.04, "neighbours": "1 C at 1.09 Å", "spin_on_each_atom": {"HSE06": 0.005, "DD-PBE0": 0.005, "r²SCAN": 0.004, "PBEsol": 0.006, "PBEsol on the mesh": 0.006}, "spin_in_its_sphere_in_HSE06": {"s": -0.001, "p": 0.001}, "isotropic_a_MHz": {"HSE06": -6.22, "DD-PBE0": -5.95, "r²SCAN": -7.19, "PBEsol": -5.54, "PBEsol on the mesh": -5.56}, "axial_b_MHz": {"HSE06": 3.58, "DD-PBE0": 3.51, "r²SCAN": 3.63, "PBEsol": 3.35, "PBEsol on the mesh": 3.34}, "principal_values_in_HSE06_MHz": [-11.4, -8.24, 0.94], "axis_of_b_in_HSE06": "0.77 0.44 -0.46"}, {"nucleus": "²⁹Si", "count": 2, "place_Å": "1.29 -1.18 1.07", "from_the_nearest_atom_with_the_most_spin_Å": 2.59, "neighbours": "4 C at 1.81 to 1.89 Å", "spin_on_each_atom": {"HSE06": 0.032, "DD-PBE0": 0.033, "r²SCAN": 0.032, "PBEsol": 0.033, "PBEsol on the mesh": 0.033}, "spin_in_its_sphere_in_HSE06": {"s": 0.009, "p": 0.018, "d": 0.005}, "isotropic_a_MHz": {"HSE06": -86.4, "DD-PBE0": -85.7, "r²SCAN": -90.0, "PBEsol": -83.9, "PBEsol on the mesh": -84.4}, "axial_b_MHz": {"HSE06": -7.14, "DD-PBE0": -7.15, "r²SCAN": -6.95, "PBEsol": -7.0, "PBEsol on the mesh": -6.88}, "principal_values_in_HSE06_MHz": [-101, -79.7, -78.7], "axis_of_b_in_HSE06": "0.73 -0.53 0.44"}, {"nucleus": "¹³C", "count": 2, "place_Å": "-3.67 -0.30 0.31", "from_the_nearest_atom_with_the_most_spin_Å": 2.75, "neighbours": "4 Si at 1.85 to 1.91 Å", "spin_on_each_atom": {"HSE06": 0.029, "DD-PBE0": 0.03, "r²SCAN": 0.03, "PBEsol": 0.032, "PBEsol on the mesh": 0.032}, "spin_in_its_sphere_in_HSE06": {"s": 0.004, "p": 0.013}, "isotropic_a_MHz": {"HSE06": 29.5, "DD-PBE0": 29.5, "r²SCAN": 31.2, "PBEsol": 30.2, "PBEsol on the mesh": 30.9}, "core's_part_of_a_in_HSE06_MHz": -2.18, "axial_b_MHz": {"HSE06": 2.91, "DD-PBE0": 2.94, "r²SCAN": 3.04, "PBEsol": 3.02, "PBEsol on the mesh": 3.04}, "principal_values_in_HSE06_MHz": [35.3, 26.7, 26.6], "axis_of_b_in_HSE06": "0.99 -0.12 -0.10"}, {"nucleus": "²⁹Si", "count": 1, "place_Å": "-0.63 -0.36 -1.79", "from_the_nearest_atom_with_the_most_spin_Å": 1.78, "neighbours": "4 C at 1.78 to 1.90 Å", "spin_on_each_atom": {"HSE06": 0.031, "DD-PBE0": 0.032, "r²SCAN": 0.029, "PBEsol": 0.035, "PBEsol on the mesh": 0.035}, "spin_in_its_sphere_in_HSE06": {"s": -0.003, "p": -0.004, "d": 0.015}, "isotropic_a_MHz": {"HSE06": 30.4, "DD-PBE0": 27.4, "r²SCAN": 29.8, "PBEsol": 20.1, "PBEsol on the mesh": 20.4}, "axial_b_MHz": {"HSE06": -1.59, "DD-PBE0": -1.63, "r²SCAN": -1.67, "PBEsol": -1.71, "PBEsol on the mesh": -1.71}, "principal_values_in_HSE06_MHz": [33.3, 30.7, 27.2]}, {"nucleus": "²⁹Si", "count": 1, "place_Å": "-2.23 -1.28 0.94", "from_the_nearest_atom_with_the_most_spin_Å": 1.77, "neighbours": "4 C at 1.77 to 1.89 Å", "spin_on_each_atom": {"HSE06": 0.009, "DD-PBE0": 0.01, "r²SCAN": 0.005, "PBEsol": 0.012, "PBEsol on the mesh": 0.012}, "spin_in_its_sphere_in_HSE06": {"s": -0.004, "p": -0.01, "d": 0.012}, "isotropic_a_MHz": {"HSE06": 31.4, "DD-PBE0": 28.3, "r²SCAN": 32.7, "PBEsol": 22.0, "PBEsol on the mesh": 21.9}, "axial_b_MHz": {"HSE06": 0.8, "DD-PBE0": 0.68, "r²SCAN": 0.93, "PBEsol": 0.5, "PBEsol on the mesh": 0.51}, "principal_values_in_HSE06_MHz": [33.0, 30.7, 30.4], "axis_of_b_in_HSE06": "0.80 0.46 -0.39"}, {"nucleus": "¹³C", "count": 2, "place_Å": "1.03 -1.17 -2.22", "from_the_nearest_atom_with_the_most_spin_Å": 3.01, "neighbours": "4 Si at 1.88 to 1.91 Å", "spin_on_each_atom": {"HSE06": 0.017, "DD-PBE0": 0.017, "r²SCAN": 0.017, "PBEsol": 0.018, "PBEsol on the mesh": 0.018}, "spin_in_its_sphere_in_HSE06": {"s": 0.003, "p": 0.008}, "isotropic_a_MHz": {"HSE06": 18.1, "DD-PBE0": 18.6, "r²SCAN": 19.5, "PBEsol": 20.1, "PBEsol on the mesh": 21.2}, "core's_part_of_a_in_HSE06_MHz": -1.18, "axial_b_MHz": {"HSE06": 1.78, "DD-PBE0": 1.78, "r²SCAN": 1.86, "PBEsol": 1.73, "PBEsol on the mesh": 1.78}, "principal_values_in_HSE06_MHz": [21.7, 16.4, 16.3], "axis_of_b_in_HSE06": "0.78 -0.21 -0.59"}], "agreement_between_methods": {"about": "Each is against HSE06. The overlap is 1 − Σ|s − s′|/Σ(|s| + |s′|) over all atoms, and is 1 where their spins are the same. The counts and the mean are over the shells above that have a principal value of 5 MHz or more in HSE06, and the mean is of the changes' sizes, in the principal value whose axis lies nearest to that of HSE06's largest.", "DD-PBE0": {"overlap_of_the_atoms'_spins": 0.98, "shells_with_the_same_sign_of_a": "8 of 8", "same_strongest_shell": true, "mean_change_in_the_largest_principal_value_percent": 4}, "r²SCAN": {"overlap_of_the_atoms'_spins": 0.99, "shells_with_the_same_sign_of_a": "8 of 8", "same_strongest_shell": true, "mean_change_in_the_largest_principal_value_percent": 13}, "PBEsol": {"overlap_of_the_atoms'_spins": 0.92, "shells_with_the_same_sign_of_a": "8 of 8", "same_strongest_shell": true, "mean_change_in_the_largest_principal_value_percent": 15}}, "host_crystal": {"space_group": "P6_3mc", "primitive_cell_Å": ["3.0779 0.0000 0.0000", "-1.5390 2.6655 0.0000", "0.0000 0.0000 10.0772"], "supercell_matrix": [[0, 4, 0], [2, -1, -1], [-5, -2, 0]], "nearest_image_Å": 12.3}, "run_times": ["a rough start in PBEsol or PBEsol+U, an HSE06 relaxation, and the couplings in HSE06 and then in the three other methods, and in PBEsol on a mesh, in VASP (162 atoms): 3,073 s on 16 vCPUs (Intel Xeon)."]}